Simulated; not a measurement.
{"series": "Loss of I from MI(OMe)3 as a radical, in the gas", "what_changes": "the central atom, M", "about": "These values are gathered from the members' own records, and the series may have further members that aren't given here. A pair of members is compared in the methods that have both. The methods disagree on it if two put it in opposite orders, each by more than any stated margin, and it's otherwise too close to tell if one is within that margin. Signs are counted likewise. A percentage is null where the mean size is within the margin. Agreement between methods doesn't show that they're right.", "quantities": [{"quantity": "the reaction's enthalpy at 298 K, in kJ/mol", "methods_and_checks": [{"for": ["TiI(OMe)3", "ZrI(OMe)3", "HfI(OMe)3"], "about": "Single points, in Gaussian bases, on PBE0-D3(BJ) structures, with shared vibrational and spin–orbit terms. CCSD(T) is in a triple-zeta basis, with MP2's correction to quadruple zeta. A member may never have been made. The check that follows covers only the members that are marked as within it. On 30 measured transition metals' bond enthalpies (nearly all to F, Cl or methyl, and none of them to Zr or Hf), ωB97M-V is off by a mean of 18 kJ/mol (4.8%), and passes the marks that were set beforehand."}, {"for": ["SiI(OMe)3"], "about": "Single points, in Gaussian bases, on PBE0-D3(BJ) structures, with shared vibrational and spin–orbit terms. CCSD(T) is in a triple-zeta basis, with MP2's correction to quadruple zeta. A member may never have been made. The check that follows covers only the members that are marked as within it. On 36 measured main-group bond enthalpies (nearly all to H, halogens or alkyls, and none of them to Ga or In), ωB97M-V is off by a mean of 10 kJ/mol (3.1%), and passes the marks that were set beforehand."}], "members": [{"member": "TiI(OMe)3", "note": "It's within the check. ωB97M-V's reaction energy is 30 kJ/mol below CCSD(T)'s 316 (both electronic), so the main value is unsure.", "ωB97M-V": 250.9, "PBE0-D3(BJ)": 274.6, "r²SCAN-D4": 298.9, "ωB97M(2)": 284.8, "CCSD(T)": 281.2}, {"member": "ZrI(OMe)3", "ωB97M-V": 349.4, "PBE0-D3(BJ)": 355.6, "r²SCAN-D4": 355.0, "ωB97M(2)": 361.4, "CCSD(T)": 359.6}, {"member": "HfI(OMe)3", "ωB97M-V": 366.4, "PBE0-D3(BJ)": 368.8, "r²SCAN-D4": 367.4, "ωB97M(2)": 377.4, "CCSD(T)": 378.0}, {"member": "SiI(OMe)3", "note": "It's within the check.", "ωB97M-V": 346.2, "PBE0-D3(BJ)": 341.1, "r²SCAN-D4": 332.7, "ωB97M(2)": 351.8, "CCSD(T)": 349.6}], "agreement": {"margin": 4.0, "all methods": {"on_each_member's_sign": {"agree": 4, "disagree": 0}, "on_each_pair's_order": {"agree": 5, "disagree": 0, "too_close_to_tell": 1}}, "PBE0-D3(BJ) against ωB97M-V": {"on_each_member's_sign": {"agree": 4, "disagree": 0}, "on_each_pair's_order": {"agree": 5, "disagree": 0, "too_close_to_tell": 1}, "mean_difference": 6.8, "mean_absolute_difference_as_percent_of_the_mean_size": 2.8, "mean_absolute_difference_in_changes_between_members_as_percent_of_their_mean_size": 25.8}, "r²SCAN-D4 against ωB97M-V": {"on_each_member's_sign": {"agree": 4, "disagree": 0}, "on_each_pair's_order": {"agree": 5, "disagree": 0, "too_close_to_tell": 1}, "mean_difference": 10.3, "mean_absolute_difference_as_percent_of_the_mean_size": 5.2, "mean_absolute_difference_in_changes_between_members_as_percent_of_their_mean_size": 54.1}, "ωB97M(2) against ωB97M-V": {"on_each_member's_sign": {"agree": 4, "disagree": 0}, "on_each_pair's_order": {"agree": 5, "disagree": 0, "too_close_to_tell": 1}, "mean_difference": 15.6, "mean_absolute_difference_as_percent_of_the_mean_size": 4.8, "mean_absolute_difference_in_changes_between_members_as_percent_of_their_mean_size": 24.6}, "CCSD(T) against ωB97M-V": {"on_each_member's_sign": {"agree": 4, "disagree": 0}, "on_each_pair's_order": {"agree": 5, "disagree": 0, "too_close_to_tell": 1}, "mean_difference": 13.9, "mean_absolute_difference_as_percent_of_the_mean_size": 4.2, "mean_absolute_difference_in_changes_between_members_as_percent_of_their_mean_size": 23.5}}}, {"quantity": "the length of the bond that breaks, in Å", "methods_and_checks": ["Relaxed in PBE0-D3(BJ), in the DFT code. On 33 measured gas-phase bond lengths, PBE0-D3(BJ) is off by a mean of 0.009 Å (0.5%), and passes the marks that were set beforehand."], "members": [{"member": "TiI(OMe)3", "PBE0-D3(BJ)": 2.623}, {"member": "ZrI(OMe)3", "PBE0-D3(BJ)": 2.777}, {"member": "HfI(OMe)3", "PBE0-D3(BJ)": 2.751}, {"member": "SiI(OMe)3", "PBE0-D3(BJ)": 2.46}]}]}